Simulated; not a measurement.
{"material": "amorphous Al₅₆K₂₆Y₁₈ oxide", "family": "silicate glasses and oxynitrides", "design": {"base": "Al", "second": "Y", "second_percent": 18, "third": "K", "third_percent": 26, "fourth": null, "fourth_percent": 0, "nitrogen": 0}, "nominal_atomic_percent": {"Al": 25.0, "K": 11.61, "O": 55.36, "Y": 8.04}, "method": "The learned potential PET-MAD-S 1.6 cooled 6 melts of about 99 atoms (starting temperature 3800 to 4300 K) at 83 to 95 K/ps, with its pressure corrected to DFT's, to 45% of their starting temperature, and then to 300 K in a few ps. r²SCAN+rVV10 then relaxed each glass's atoms and volume at 0 K. Springs kept the hot anions from pairing. So fast a quench leaves more disorder than a real glass has, and the composition may really crystallise or unmix. VASP then calculated the cells in r²SCAN+rVV10 at one k-point, without spin. A cell counts as relaxed if no force is over 0.15 eV/Å. A learned potential proposes how the ions follow a strain or a field, and directions in which it slides are pinned. That can leave one cell's modulus a fifth too high. The moduli are Voigt's averages, an upper bound. Neighbours are counted within 1.32 times the cation's usual distance to its three nearest anions, and their means are over the cations. The mean bond length averages each kind of bond's median. The formation energy is from the elements' crystals and molecules, whose runs had their own cutoff and k-meshes, with no correction. The electrons' responses are plain r²SCAN's. The spectrum is of independent electrons on a finer mesh, with the empty bands raised by HSE06's shift. Tauc's line is fitted where α is 30,000 to 200,000 per cm, and no gap is given where it ends well below the cells' lowest transitions. The index is at 633 nm, from ε∞ in a finite field, with that spectrum's dispersion.", "check_against_measurements": {"summary": "Against measurements on dense films and bulk glasses of oxides and oxynitrides, this method's mean error, and its root-mean-square error in a change, were: density 1% low and 5% (45 cases); Young's modulus 18% low and 21% (29 cases); index 1% high and 3% (34 cases); dielectric constant κ 3% low and 37% (76 cases); Tauc gap 13% low and 23% (31 cases, and 1 with no value). Over amorphous materials of all sorts, they were 1% high and 2% for 50 bond lengths, and 1% high and 13% for 53 coordination numbers. No formation energy or thermal conductivity was compared.", "properties": {"density": {"bar": "met", "least_change_taken_as_resolved": "12%"}, "Young's modulus": {"bar": "missed, with an error in a change of 21% (23% among films), against a bar of 11% and 64% for predicting no change", "least_change_taken_as_resolved": "26%"}, "refractive index": {"bar": "missed, with an error in a change of 4.1% among films, against a bar of 3.5% and 19% for predicting no change", "least_change_taken_as_resolved": "7%"}, "dielectric constant κ": {"bar": "missed, with an error in a change of 37% (45% among films), against a bar of 15% and 90% for predicting no change", "least_change_taken_as_resolved": "45%"}, "Tauc gap": {"bar": "missed, with an error in a change of 23%, against a bar of 9% and 39% for predicting no change", "least_change_taken_as_resolved": "26%"}, "mean bond length": {"bar": "missed, with an error in a change of 2.7% among films, against a bar of 2% and 22% for predicting no change", "least_change_taken_as_resolved": "4%"}, "mean coordination number": {"bar": "missed, with an error in a change of 13% (15% among films), against a bar of 10% and 69% for predicting no change", "least_change_taken_as_resolved": "17%"}}}, "density_g_per_cm3": {"mean": 3.078, "standard_error": 0.033, "cells": 6}, "youngs_modulus_gpa": {"mean": 70.298, "standard_error": 4.319, "cells": 6}, "refractive_index": {"mean": 1.646, "standard_error": 0.009, "cells": 4}, "static_dielectric_constant": {"mean": 9.103, "standard_error": 0.367, "cells": 4}, "tauc_gap_ev": {"mean": 5.238, "standard_error": 0.047, "cells": 4}, "mean_coordination": {"mean": 5.177, "standard_error": 0.06, "cells": 6}, "mean_bond_length_angstrom": {"mean": 2.256, "standard_error": 0.013, "cells": 6}, "formation_energy_ev_per_atom": {"mean": -3.111, "standard_error": 0.01, "cells": 6}, "reuss_lower_bound_on_youngs_modulus_gpa": 59.167, "neighbours": {"Al": {"O": {"number": 4.094, "median_distance_angstrom": 1.769}}, "K": {"O": {"number": 6.826, "median_distance_angstrom": 2.862}}, "O": {"Al": {"number": 1.848, "median_distance_angstrom": 1.769}, "K": {"number": 1.427, "median_distance_angstrom": 2.862}, "Y": {"number": 0.897, "median_distance_angstrom": 2.297}}, "Y": {"O": {"number": 6.167, "median_distance_angstrom": 2.297}}}, "spectrum": {"note": "Near and below the gap it includes the defect states that so fast a quench leaves.", "photon_energy_ev": [4.2, 4.7, 5.2, 5.7, 6.2, 6.7, 7.2, 7.7, 8.2], "epsilon_2": [0.0, 0.002, 0.035, 0.113, 0.262, 0.482, 0.815, 1.235, 1.687]}, "notes_on_the_results": {"remarks": ["HSE06's highest filled and lowest empty levels at Γ, which may be a defect's, lie 4.58, 4.68, 4.44, 4.52 eV apart in the cells. It puts the six levels on each side of the gap 1.07 eV further apart, on average, than r²SCAN does.", "Tauc's line is fitted to the cells' mean r²SCAN spectrum of independent electrons, raised by that much, where α is 30,000 to 200,000 cm⁻¹. α first reaches 10,000 cm⁻¹ at 5.45 eV and 100,000 cm⁻¹ at 6.85 eV.", "The cells' own indices are 1.638, 1.652, 1.667, 1.625, and those cells' mean density is 3.060 g/cm³."]}, "run_times": ["melt and quench on the learned potential PET-MAD-S 1.6 (with VASP's single points, to correct its pressure), 6 runs (98 to 103 atoms): 5,732 to 8,057 s each on 4 vCPUs (AMD EPYC).", "r²SCAN+rVV10 relaxation in VASP, 6 runs (98 to 103 atoms): 249 to 2,153 s each on 16 vCPUs (AMD EPYC, Intel Xeon).", "r²SCAN response to a field in VASP, 4 runs (98 to 103 atoms): 1,553 to 2,829 s each on 16 vCPUs (AMD EPYC).", "r²SCAN+rVV10 force constants in VASP, 4 runs (98 to 103 atoms): 461 to 992 s each on 16 vCPUs (AMD EPYC, Intel Xeon).", "r²SCAN+rVV10 elastic constants in VASP, 6 runs (98 to 103 atoms): 548 to 1,724 s each on 16 vCPUs (AMD EPYC, Intel Xeon).", "HSE06 levels in VASP, 4 runs (98 to 103 atoms): 201 to 300 s each on 16 vCPUs (AMD EPYC).", "r²SCAN optical spectrum in VASP, 4 runs (98 to 103 atoms): 582 to 1,335 s each on 16 vCPUs (AMD EPYC)."]}